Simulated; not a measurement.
{"formula": "Ag2GaBS4", "space_group": "I-4", "property": "lattice thermal conductivity", "of": {"temperature_K": 600}, "method": {"name": "the phonons' Boltzmann equation with three-phonon, four-phonon and isotope scattering, and wave-like tunnelling between branches, on forces from r²SCAN", "program": "The DFT code, phono3py 4.13 and FourPhonon 1.3, with our own scripts for the force constants", "known_error": "In our tests near 300 K, some in PBEsol, crystals that were too anharmonic for this method or had imaginary modes came out at 0.3 to 4 times the measured value."}, "notes": ["The crystal is taken as perfectly ordered, and any mixing of its elements on one kind of site, as in a solid solution, would usually lower the conductivity, and greatly if their masses differ widely.", "An element's sites are numbered in the order in which the structure lists them.", "Wavevectors q are in the reciprocal axes of the conventional cell.", "The remaining notes are on the crystal's structure and ground state.", "r²SCAN puts Cu's and Ag's filled d levels too high, so such a compound's gap is typically 0.6 to 1.1 eV too narrow, and can close."], "caution": "Some of these results are doubtful; see the notes after them.", "values": {"conductivity_W_per_m_K": null}, "structure": {"cell": {"a": 5.611, "c": 9.543}, "sites": [["Ag", "2a", 0, 0, 0], ["Ag", "2c", 0, 0.5, 0.25], ["Ga", "2b", 0, 0, 0.5], ["B", "2d", 0, 0.5, 0.75], ["S", "8g", 0.1853, 0.2802, 0.637]], "relaxed_in": "r²SCAN", "starting_structure": "a calculated one from the Alexandria database"}, "ground_state": {"method": "r²SCAN", "program": "dft", "energy_above_hull_meV_per_atom": 20, "magnetic_order": "none"}, "notes_on_the_results": {"notes": ["The conductivity isn't settled, since at 600 K the calculated widths of its phonons are on average 8.2% of their frequencies, and we trust this perturbation theory only up to 8%. The fitted force constants give no imaginary phonon.", "The solution itself came to 0.55 W/(m K), as a mean over directions. That and the figures below may be far off, and count as no values. In our tests, crystals that were too anharmonic mostly came out at 0.4 to 0.9 times their measured conductivities, but CuI at 4 times. The force constants were fitted to the forces in 178 randomly displaced supercells, with Born charges found by perturbation theory with r²SCAN.", "By direction, the solution came to 0.59 W/(m K) in the plane of a and b, and 0.47 along c.", "The heat capacity is 2.11 MJ/(m³ K). In displacements as large as classical thermal motion's, the cubic forces are 26% of the harmonic ones. The strongest bonds set that figure, which says little of a loosely held atom. Over all the modes, most of which carry little heat, the phonons' widths are on average 8.2% of their frequencies. Four-phonon collisions make 39% of the scattering of those that carry the heat.", "Half of the heat is carried by phonons below 40 cm⁻¹, and nine tenths below 181, in a spectrum that reaches 630 and whose widest gap runs from 419 to 572. Half is carried by free paths of over 2.5 nm, in modes that hold 1.7% of the heat capacity. Half is carried by phonons that are faster than 1.5 km/s, and half by those that live longer than 1.8 ps. These medians follow whichever modes still carry the heat, so more scattering can raise them.", "By frequency, in steps of 50 cm⁻¹ from zero, the shares of the heat are 64, 16, 8, 2, 3 and 1%, with 4% above 300. By branch, counted from the lowest at each wavevector, the first 6 carry 19, 25, 18, 5, 9 and 3%, and the other 18 together 21%.", "These are the 8 modes with the largest shares of the heat on this mesh of 1,210 wavevectors, each with its number of equivalent wavevectors, its frequency, speed and lifetime, and their joint share: branch 3 at q = (1/11, 0, 0), ×4, 26 cm⁻¹, 4.6 km/s, 5.2 ps, 5.1%; branch 2 at q = (1/11, 0, 0), ×4, 14 cm⁻¹, 2.6 km/s, 14 ps, 4.2%; branch 3 at q = (0, 0, 1/5), ×2, 30 cm⁻¹, 3.8 km/s, 8.4 ps, 4.0%; branch 1 at q = (1/11, 0, 1/5), ×8, 16 cm⁻¹, 1.8 km/s, 8.4 ps, 2.6%; branch 2 at q = (2/11, 0, 0), ×4, 28 cm⁻¹, 2.4 km/s, 7.8 ps, 1.7%; branch 2 at q = (1/11, 1/11, 1/5), ×8, 21 cm⁻¹, 1.9 km/s, 4.1 ps, 1.3%; branch 5 at q = (1/11, 0, 1/5), ×8, 45 cm⁻¹, 2.5 km/s, 2.2 ps, 1.3%; branch 1 at q = (1/11, 1/11, 1/5), ×8, 19 cm⁻¹, 1.9 km/s, 4.3 ps, 1.3%. The modes nearest Γ also stand for the longer waves that the mesh misses, so their shares, and those of the lowest frequencies, depend on the mesh. The four-phonon rates are sampled at random, so the lifetime and share of a mode that is scattered mostly that way can be far off.", "It would be 53% higher without four-phonon scattering, 1% higher with one isotope of each element, and 1% lower by relaxation times, which treat every collision as resisting the flow. Tunnelling between modes gives 41% of it, or 0.22 W/(m K), which is left out of the shares of the heat above. Our own correction for the longest sound waves, which phono3py's mesh samples poorly, gives 6% of the conductivity. In grains of 100 nm, whose walls scatter every phonon, it is 0.53 W/(m K), or 96% as much. Of the heat in those grains, tunnelling aside, half is carried below 43 cm⁻¹ and nine tenths below 193, and the lowest three branches carry 59%. With the bulk crystal's tunnelling, the conductivity within such a grain is 0.56 W/(m K) along a, 0.56 along b and 0.45 along c. Tunnelling isn't calculated again for the mean values without four-phonon scattering, with one isotope of each element and in grains, but is held at 0.22 W/(m K).", "By the fitted force constants, the lowest optical mode at Γ is 35 cm⁻¹, moving the atoms mostly perpendicular to c, with 81% of its kinetic energy on Ag (46% on Ag2 and 35% on Ag1) and 14% on S; and the lowest mode of the waves that double the cell, at q = (1/2, 0, 1/2), is 34 cm⁻¹, with 73% of its kinetic energy on Ag (43% on Ag2 and 30% on Ag1) and 18% on S. Under 40 cm⁻¹ the fit can be off by tens of cm⁻¹, and can hide a weak instability.", "At 600 K its phonons are strongly damped. Heat then also shifts their frequencies, which is left out, and can change the value by a third or more.", "A separate calculation of its harmonic spectrum, by frozen waves, found no imaginary mode at its own wavevectors."]}, "run_times": {"this_property": ["Drawing of randomly displaced supercells: 2 s on 4 vCPUs (AMD EPYC).", "r²SCAN single point, 154 runs: from 9 s (24 atoms, 12 k-points) to 31 s (40 atoms, 9 k-points) on 4 vCPUs (AMD EPYC), summing to 48 min.", "r²SCAN single point, 28 runs: from 7 s to 13 s (both of those: 40 atoms, 12 k-points) on 16 vCPUs (AMD EPYC), summing to 4.4 min.", "r²SCAN DFPT permittivity and Born charges with their ground state (8 atoms, 5×5×5 k-mesh, further k-points of its own for the field's response): 11 s on 16 vCPUs (AMD EPYC).", "phono3py and FourPhonon, phonon Boltzmann transport with three-phonon scattering and randomly sampled four-phonon processes, after a fit of force constants to given forces (8 atoms, 1,210 three-phonon q-points): 2.5 min on 16 vCPUs (Intel Xeon).", "Together these used 5.1 vCPU-hours."]}}